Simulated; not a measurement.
{"formula": "Fr2NiO2", "space_group": "I4/mmm", "property": "Bader charges", "method": {"name": "r²SCAN+U+rVV10 (U = 2.4 eV on Ni), with Bader's analysis of the density", "program": "our DFT code", "known_error": "In our tests on over 100 crystals, our DFT code's and VASP's mean charges of an element differed by 0.01 e in the median, and by about 0.3 e at most, in perchlorates, where our DFT code's match a calculation with all the electrons."}, "notes": ["A Bader charge is not an oxidation state: in a salt it's usually smaller, and in an alloy it also counts how the atoms share the space.", "Our own script averages the atoms' charges, and gives any maximum of the density on a bond between two like atoms of a non-metal or metalloid to those atoms.", "The values leave out spin–orbit coupling.", "The remaining notes are on the crystal's structure and ground state.", "Nearly all the compounds of Fr from which the hull is built are copies of like elements' compounds, so a missing competing phase is likelier than usual.", "In our tests on oxides, the gap in r²SCAN with a U missed measured ones by 0.5 eV on average, and was about as often too wide as too narrow.", "r²SCAN+U+rVV10 can choose the wrong magnetic order, or give one to a crystal that really has none."], "values": {"mean_charges_e": {"Fr": 0.83, "Ni": 0.74, "O": -1.2}, "mean_basin_volumes_Å3": {"Fr": 39.1, "Ni": 21.6, "O": 17.7}}, "structure": {"cell": {"a": 4.432, "c": 13.763}, "sites": [["Fr", "4e", 0, 0, 0.3482], ["Ni", "2a", 0, 0, 0], ["O", "4e", 0, 0, 0.123]], "relaxed_in": "r²SCAN+U+rVV10 (U = 2.4 eV on Ni)", "starting_structure": "a guess, made by putting other elements into another crystal's structure, with its cell estimated from like compounds, by learned potentials and a fit to DFT's volumes"}, "ground_state": {"method": "r²SCAN+U+rVV10", "program": "our DFT code", "energy_above_hull_meV_per_atom": 0, "magnetic_order": "antiferromagnetic"}, "run_times": {"this_property": ["Our DFT code, r²SCAN+U+rVV10 single point with Bader charges (10 atoms, 144 k-points, spin-polarised): 26 s on 16 vCPUs (Intel Xeon)."]}}